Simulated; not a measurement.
{"formula": "BiVO4", "space_group": "I4_1/a", "property": "Bader charges", "method": {"name": "r²SCAN, with Bader's analysis of the density", "program": "our DFT code", "known_error": "In our tests on over 100 crystals, our DFT code's and VASP's mean charges of an element differed by 0.01 e in the median, and by about 0.3 e at most, in perchlorates, where our DFT code's match a calculation with all the electrons."}, "notes": ["A Bader charge is not an oxidation state: in a salt it's usually smaller, and in an alloy it also counts how the atoms share the space.", "Our own script averages the atoms' charges, and gives any maximum of the density on a bond between two like atoms of a non-metal or metalloid to those atoms.", "The values leave out spin–orbit coupling.", "The remaining notes are on the crystal's structure and ground state.", "With spin–orbit coupling a gap in r²SCAN is usually too narrow, so it needn't be nearer the real one than the gap without."], "values": {"mean_charges_e": {"Bi": 2.13, "V": 2.28, "O": -1.1}, "mean_basin_volumes_Å3": {"Bi": 16.2, "V": 7.1, "O": 13.2}}, "structure": {"origin_choice": 2, "cell": {"a": 5.121, "c": 11.621}, "sites": [["Bi", "4a", 0, 0.25, 0.125], ["V", "4b", 0, 0.25, 0.625], ["O", "16f", 0.1391, 0.0011, 0.7037]], "relaxed_in": "r²SCAN", "starting_structure": "a measured one from the Crystallography Open Database"}, "ground_state": {"method": "r²SCAN", "program": "our DFT code", "energy_above_hull_meV_per_atom": 0, "magnetic_order": "none"}, "notes_on_the_results": {"notes": ["The remaining notes are on the crystal's structure and ground state.", "The crystal's relaxation began in space group C2/c with 12 atoms in the primitive cell, and ended within 0.03 Å of the higher symmetry of space group I4_1/a.", "Without spin–orbit coupling, a wide gap in r²SCAN of an oxide of Bi is typically within about 10% of the measured edge of absorption."]}, "run_times": {"this_property": ["Our DFT code, r²SCAN single point with Bader charges (12 atoms, 256 k-points): 11 s on 4 vCPUs (AMD EPYC)."]}}